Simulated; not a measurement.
{"formula": "ZnPtIrO6", "space_group": "P-31c", "property": "magnetocrystalline anisotropy and orbital moments", "method": {"name": "r²SCAN with spin–orbit coupling, in the projected form, by second variation", "program": "dft", "known_error": "Our tests hardly cover such a crystal, and so don't give its error. r²SCAN has no unique form for spins that can tilt. On 60 random magnets with small cells, in the DFT code but with older PAW data and coarser k-meshes, the spin–orbit part in its multicollinear form, which we trust less, differed from the projected form's by a median of 21%, and had the other sign for 6. In the projected form, second variation came within 10% of self-consistent runs for 56 of the 58 of those that had both."}, "notes": ["These values belong to the calculated collinear order, which may well not be the real one, and another order would have others.", "With so heavy an element, second variation can be a third off a self-consistent result.", "With 4d and 5d ions we have set three insulators against measurements, whose sizes are uncertain by a factor of two or three. For SrRu₂O₆ and NaOsO₃ r²SCAN gave the measured easy axis, but a smaller size, by up to about five times, or fifteen with canting left out. For (NH₄)₂ReF₆, with rubidium standing in for its ammonium, it gave about twice the size that a powder's susceptibility suggests, and the other sign.", "The anisotropy is for 0 K, and includes the dipolar energy. We haven't tested the orbital moments against measurements.", "The remaining notes are on the crystal's structure and ground state.", "The ground state's band edges weren't searched for again with spin–orbit coupling, so its gap with that may be too wide. The ground state's two gaps alone don't show whether spin–orbit coupling has inverted the bands.", "With spin–orbit coupling a gap in r²SCAN is usually too narrow, unless the bands are inverted, so it needn't be nearer the real one than the gap without.", "The magnetic orders were compared without spin–orbit coupling, which is strong on Ir, and can change which is lowest.", "r²SCAN can choose the wrong magnetic order, or give one to a crystal that really has none."], "caution": "The crystal's structure or ground state is in some doubt; see the notes after the results.", "structure": {"cell": {"a": 5.116, "c": 8.757}, "sites": [["Zn", "2b", 0, 0, 0], ["Pt", "2c", "1/3", "2/3", 0.25], ["Ir", "2d", "2/3", "1/3", 0.25], ["O", "12i", 0.0088, 0.3548, 0.6299]], "relaxed_in": "r²SCAN", "starting_structure": "a calculated one from the Alexandria database"}, "values": {"anisotropy_constant_MJ_per_m3": 2.9, "anisotropy_energy_meV_per_magnetic_atom": 1.8, "easy_axis": "[120]", "hard_axis": "[1 0 −0.19]", "direction_is_clear_of_the_known_error": null, "orbital_moments_μB": {"spins along [120]": {"Pt": 0.048, "Ir": 0.061, "O": 0.017}, "spins along [0.56 0 1]": {"Pt": 0.007, "Ir": 0.027, "O": 0.015}}}, "ground_state": {"method": "r²SCAN", "program": "dft", "energy_above_hull_meV_per_atom": 95, "magnetic_order": "antiferromagnetic", "kind_of_order_is_decided_in_this_method": null}, "notes_on_the_results": {"notes": ["In the calculated order, spins are opposed in 2/3 of the Ir–Ir pairs at 5.12 Å and in 2/3 at 5.28 Å. The real crystal's pattern can be another.", "These values may be far off, even in sign, since it is an insulator whose Ir has a d orbital of the minority spin that is 58% full.", "Spin–orbit coupling is added to the collinear state by second variation. In r²SCAN the spin moments within atomic spheres are Pt ±0.03, Ir ±0.97, O ±0.17 μB. Without spin–orbit coupling, and on a rough k-mesh, the gap is about 0.4 eV.", "The easiest direction comes out as [120]. Spins along [0.56 0 1] cost 1.79 meV per magnetic atom more, and along [1 0 −0.19], the hardest, 7.58. The barrier between the first two is K = 2.90 MJ/m³, to within about 0.01 from the k-points and their smearing. The order has less symmetry than the crystal, and this is for the domain whose spins are reversed by the shortest step along [110] and kept by that along a.", "In meV per magnetic atom, the energy along [0.56 0 1] less that along [120] is made of +1.80 from spin–orbit coupling in second variation and +0.00 from the dipolar fields between the atoms (without a sample's shape). Half the change in each element's spin–orbit energy is Zn +0.06, Pt +6.55, Ir −1.99, O −0.02. That splits what two elements cause together equally between them, and would add up to the first part if second order were exact. Here the shares add up to +4.61, which is far from it, so they are at best a rough guide to which element causes the anisotropy.", "Orbital moments are means over a site's atoms, projected on orthogonalised (Löwdin) atomic orbitals, in second variation, and positive where parallel to the atom's spin.", "The dipolar part is summed over the spin density of the run without spin–orbit coupling. It leaves out each atom's field on itself, taking an atom to be all the points that lie nearest to it. With touching spheres as the atoms, it would be −0.01 meV per magnetic atom, in place of +0.00.", "In its projected form, r²SCAN sees the spin density only along the direction that is being tested, so a tilt of the spins away from that direction has no exchange field.", "The finest k-mesh has 1,215 points, with a smearing of 0.05 eV. The directions are compared by their free energies at that smearing. The PAW data and the cutoff, of 627 eV, are the defaults of the DFT code.", "The remaining notes are on the crystal's structure and ground state.", "The magnetic order is undecided, since the states that were compared may fill their orbitals differently.", "In its magnetic order, a distortion strains the crystal by up to 0.3%, which is averaged out in the structure that is given.", "Without a U, the gap in r²SCAN of a compound with moments on an open d shell can be several times too narrow.", "Whether the kind of magnetic order is decided isn't given."]}, "run_times": {"this_property": ["r²SCAN single point (36 atoms, 45 k-points, spin-polarised): 48 s on 8 vCPUs (Intel Xeon).", "NumPy and SciPy, dipolar sum over the spin density: 34 s on 8 vCPUs (Intel Xeon).", "r²SCAN single point with force-theorem magnetic anisotropy, continued from the converged state, 2 runs (36 atoms, 45 k-points, spin-polarised): 10 min (360-point k-mesh for the non-self-consistent bands) and 17 min (1,215-point k-mesh for the non-self-consistent bands) on 8 vCPUs (Intel Xeon).", "Together these used 3.8 vCPU-hours."]}}